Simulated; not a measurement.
{"formula": "LaCrGe3", "space_group": "P6_3/mmc", "property": "phonon spectrum", "method": {"name": "harmonic phonons by finite displacements in r²SCAN", "program": "The DFT code for the forces and phonopy 4.13 for the interpolation, with our own scripts for the force constants and sums", "known_error": "In our tests on crystals that r²SCAN makes magnetic metals, the highest optical frequency at Γ, without any longitudinal shift, was typically 4% from the measured one and at worst 19% (12 crystals), but it gave a stable ferromagnet (hcp Co) a large imaginary mode in two programs."}, "notes": ["The force constants are from frozen waves at 4 distinct wavevectors, on a superlattice that is at least 11 Å across.", "Its magnetic state has less symmetry than its space group, as has any distortion that comes with it, which can split modes, and where it makes two kinds of one named point, the softer is listed.", "The electrons are smeared by 0.15 eV, which weakens any anomaly that comes from the Fermi surface.", "The sums over the modes are given whether or not the crystal survives to each temperature, and leave out anharmonicity, thermal expansion, the electrons' part and the spins' part.", "The k-points can move a metal's low modes far: in our tests a denser mesh raised one by half in one metal, and made a large imaginary one real in another.", "An instability that the Fermi surface causes between the calculated wavevectors could be missed, as could a weak one to a uniform strain.", "The Debye temperature is that of a Debye spectrum with the same mean frequency, and can lie far from the usual one, which rests on the sound waves.", "The dispersion's lines are in the reciprocal axes of the conventional cell, and run from Γ up to the wave that doubles the primitive cell. A point with * is interpolated, which is least sure for the lowest branches, and can make a real mode imaginary.", "The remaining notes are on the crystal's structure and ground state.", "r²SCAN puts the magnetic metals Cr, Fe and Co too low in energy beside many of their compounds, so one that has been made can seem unstable, most of all where that element is among its competing phases.", "r²SCAN can give a metal moments that are too large, or that the real one lacks, and can choose the wrong order."], "caution": "Some of these results are doubtful; see the notes after them.", "values": {"has_imaginary_modes": false, "highest_frequency_cm-1": 275, "optical_frequencies_at_gamma_cm-1": [66, 71, 71, 116, 116, 118, 118, 121, 131, 131, 141, 150, 156, 156, 156, 197, 202, 202, 202, 202, 209, 209, 209, 229, 229, 239, 275], "frequencies_at_zone_boundary_cm-1": {"M": [53, 64, 71, 76, 83, 103, 108, 110, 118, 127, 131, 133, 142, 143, 144, 152, 154, 163, 164, 187, 193, 195, 197, 208, 208, 210, 235, 238, 259, 267], "A": [59, 59, 61, 61, 89, 91, 103, 103, 110, 111, 111, 113, 143, 145, 148, 148, 152, 152, 196, 196, 198, 203, 203, 208, 219, 219, 225, 225, 247, 260], "L": [71, 72, 91, 95, 95, 102, 110, 110, 112, 113, 117, 121, 136, 142, 145, 152, 153, 157, 182, 182, 187, 193, 195, 198, 219, 227, 236, 238, 247, 263]}, "dispersion_cm-1": {"(ζ, 0, 0)": {"ζ = 0": [0, 0, 0, 66, 71, 71, 116, 116, 118, 118, 121, 131, 131, 141, 150, 156, 156, 156, 197, 202, 202, 202, 202, 209, 209, 209, 229, 229, 239, 275], "ζ = 1/4*": [39, 43, 62, 75, 75, 93, 101, 112, 113, 121, 124, 132, 138, 142, 146, 151, 154, 160, 192, 195, 198, 203, 205, 205, 206, 209, 224, 233, 254, 272], "ζ = 1/2": [53, 64, 71, 76, 83, 103, 108, 110, 118, 127, 131, 133, 142, 143, 144, 152, 154, 163, 164, 187, 193, 195, 197, 208, 208, 210, 235, 238, 259, 267]}, "(ζ, ζ, 0)": {"ζ = 0": [0, 0, 0, 66, 71, 71, 116, 116, 118, 118, 121, 131, 131, 141, 150, 156, 156, 156, 197, 202, 202, 202, 202, 209, 209, 209, 229, 229, 239, 275], "ζ = 1/3*": [56, 58, 80, 84, 94, 101, 105, 113, 119, 120, 120, 137, 141, 142, 150, 154, 154, 159, 177, 177, 182, 199, 208, 209, 209, 210, 216, 250, 262, 263], "ζ = 1/2": [53, 64, 71, 76, 83, 103, 108, 110, 118, 127, 131, 133, 142, 143, 144, 152, 154, 163, 164, 187, 193, 195, 197, 208, 208, 210, 235, 238, 259, 267]}, "(0, 0, ζ)": {"ζ = 0": [0, 0, 0, 66, 71, 71, 116, 116, 118, 118, 121, 131, 131, 141, 150, 156, 156, 156, 197, 202, 202, 202, 202, 209, 209, 209, 229, 229, 239, 275], "ζ = 1/4*": [35, 35, 61, 70, 70, 72, 108, 108, 112, 115, 115, 138, 138, 142, 145, 148, 157, 157, 197, 197, 198, 203, 203, 208, 215, 215, 228, 228, 242, 269], "ζ = 1/2": [59, 59, 61, 61, 89, 91, 103, 103, 110, 111, 111, 113, 143, 145, 148, 148, 152, 152, 196, 196, 198, 203, 203, 208, 219, 219, 225, 225, 247, 260]}}, "density_of_states": {"bin_width_cm-1": 20, "percent_of_modes": [0, 0, 2, 9, 7, 15, 10, 16, 2, 15, 9, 7, 5, 3]}, "mean_frequency_cm-1": 154, "mean_frequency_by_element_cm-1": {"La": 105, "Cr": 191, "Ge": 158}, "debye_temperature_of_the_mean_frequency_K": 296, "widest_gap_cm-1": 0, "zero_point_energy_meV_per_atom": 28.7, "vibrational_free_energy_meV_per_atom": {"50 K": 28, "100 K": 24, "200 K": 4, "298 K": -27, "600 K": -166, "1000 K": -410}, "vibrational_entropy_J_per_K_mol_atoms": {"50 K": 3.5, "100 K": 12.0, "200 K": 25.8, "298 K": 35.0, "600 K": 52.0, "1000 K": 64.6}, "isochoric_heat_capacity_J_per_K_mol_atoms": {"50 K": 7.7, "100 K": 16.7, "200 K": 22.3, "298 K": 23.7, "600 K": 24.6, "1000 K": 24.8}, "isochoric_specific_heat_at_298_K_J_per_g_K": 0.29, "mean_on_site_force_constant_N_per_m": {"La": 103, "Cr": 121, "Ge": 119}, "rms_displacement_along_one_axis_at_298_K_Å": {"La": 0.084, "Cr": 0.08, "Ge": 0.082}, "rms_displacement_along_one_axis_at_0_K_Å": {"La": 0.036, "Cr": 0.044, "Ge": 0.041}, "rms_displacement_by_axis_at_298_K_Å": {"La": {"c": 0.09, "perpendicular to c": 0.081}, "Cr": {"c": 0.079, "perpendicular to c": 0.081}, "Ge": {"c": 0.094, "perpendicular to c": 0.076}}}, "measured": ["Measured: Debye temperature 253 K (polycrystal, calorimetric, relaxation calorimetry)."], "structure": {"cell": {"a": 6.2, "c": 5.946}, "sites": [["La", "2c", "1/3", "2/3", 0.25], ["Cr", "2a", 0, 0, 0], ["Ge", "6h", 0.8045, 0.609, 0.25]], "relaxed_in": "r²SCAN", "starting_structure": "a measured one from the Crystallography Open Database"}, "ground_state": {"method": "r²SCAN", "program": "dft", "energy_above_hull_meV_per_atom": 4, "magnetic_order": "antiferromagnetic"}, "notes_on_the_results": {"notes": ["The zone's boundary is listed only where a wave doubles the cell. The softest mode there has 51% of its kinetic energy on La and 43% on Ge, and moves the atoms mostly along c. La moves furthest.", "The spectrum has no gap wider than 6 cm⁻¹.", "It's calculated as a metal, without LO–TO splitting, so if the real crystal has a gap, the top of each band of modes may be too low.", "The forces are those of its calculated antiferromagnetic order at 0 K.", "The remaining notes are on the crystal's structure and ground state.", "In its magnetic order, a distortion shifts atoms by up to 0.01 Å, which is averaged out in the structure that is given."]}, "run_times": {"this_property": ["r²SCAN single point, 35 runs (spin-polarised): from 49 s (20 atoms, 192 k-points) to 4.6 min (40 atoms, 96 k-points) on 16 vCPUs, summing to 96 min.", "phonopy, phonon spectrum and thermal properties from given force constants (10 atoms): 2 s on 4 vCPUs (AMD EPYC).", "phonopy, phonon density of states from given force constants (10 atoms): 2 s on 4 vCPUs (Intel Xeon).", "phonopy, phonon dispersion from given force constants (10 atoms): 2 s on 4 vCPUs (AMD EPYC).", "Together these used 26 vCPU-hours."]}}